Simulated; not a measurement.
{"formula": "NaLi2AsO4", "space_group": "Pmn2_1", "property": "band gap", "method": {"name": "HSE06, without phonons or spin–orbit coupling, but for the values that name the coupling", "program": "dft"}, "notes": ["Coordinates of k are in the reciprocal axes of the conventional cell."], "structure": {"cell": {"a": 6.999, "b": 5.174, "c": 5.025}, "sites": [["Na", "2a", 0, 0.2149, 0], ["Li", "4b", 0.2497, 0.3209, 0.4847], ["As", "2a", 0, 0.8105, 0.4751], ["O", "2a", 0, 0.1332, 0.5384], ["O", "2a", 0, 0.7691, 0.1399], ["O", "4b", 0.1977, 0.6722, 0.6044]], "relaxed_in": "r²SCAN", "starting_structure": "a calculated one from the Materials Project"}, "values": {"band_gap_eV": 6.16, "gap_type": "indirect", "valence_top_at": "zone-boundary point k = (0, 0.5, 0)", "conduction_bottom_at": "Γ", "least_direct_gap_eV": 6.29, "least_direct_gap_at": "Γ", "band_gap_with_spin_orbit_eV": 6.16}, "ground_state": {"method": "r²SCAN", "program": "dft", "energy_above_hull_meV_per_atom": 0, "band_gap_eV": 4.94, "magnetic_order": "none"}, "notes_on_the_results": {"notes": ["Spin–orbit coupling doesn't change the gap in r²SCAN on this structure, and so is taken not to change HSE06's."], "on_the_method": {"known_error": "In our tests on 19 crystals other than halides to which it gave over 6 eV, HSE06 missed the measured gap, mostly an edge of absorption, by 0.65 eV on average, and was usually too narrow."}}, "run_times": {"this_property": ["HSE06 single point with band energies (16 atoms, 36 k-points, bands at 8 k-points): 27 s on 16 vCPUs (AMD EPYC).", "r²SCAN+SOC single point with band energies (16 atoms, 72 k-points, with a search for the band edges over many further k-points): 52 s on 16 vCPUs (AMD EPYC).", "Together these used 21 vCPU-minutes.", "Of these, the runs added for a study of the band edges with spin–orbit coupling (methods run: r²SCAN+SOC) used 14 vCPU-minutes.", "A calculation may also rest on runs that weren't added for it."]}}